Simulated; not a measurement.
{"formula": "Sr4RhH7", "space_group": "C2/m", "property": "magnetic ground state among collinear orders", "method": {"name": "r²SCAN", "program": "dft", "known_error": "On metals with no moment on V to Ni or in an f shell in our tests, it told rightly whether a magnet has a net moment or is an antiferromagnet in 4 of 7, gave moments to 7 of 18 that have no magnetic order, and made weak magnets' moments several times too large. Its competing phases and elements may have used any of our builds. Put on one zero, their energies agreed within 0.13 meV per atom in nine of ten, but about one magnetic run in fifty ended in another state."}, "notes": ["The moments are spins alone, and a site's is that within a sphere whose radius is about 0.4 of its atom's shortest bond.", "A label such as Sr2 counts that element's sites, in the structure's order.", "The polarisation is averaged over about 0.1 eV.", "r²SCAN can give a metal moments that are too large, or that the real one lacks, and can choose the wrong order."], "caution": "Some of these results are doubtful; see the notes after them.", "structure": {"cell": {"a": 14.506, "b": 3.901, "c": 10.227, "beta": 134.72}, "sites": [["Sr", "4i", 0.2651, 0, 0.8503], ["Sr", "4i", 0.4134, 0, 0.6745], ["Rh", "2a", 0, 0, 0], ["H", "2b", 0, 0.5, 0], ["H", "4i", 0.0701, 0, 0.9193], ["H", "4i", 0.1767, 0, 0.5364], ["H", "4i", 0.3579, 0, 0.1843]], "relaxed_in": "r²SCAN", "starting_structure": "a calculated one from the Alexandria database"}, "values": {"magnetic_order": "ferromagnetic", "kind_of_order_is_decided_in_this_method": false, "net_moment_μB_per_formula_unit": 0.79, "magnetisation_T": 0.045, "site_moments_μB": {"Sr2": 0.03, "Rh": -0.09}, "spin_polarisation_at_fermi_level_percent": 18, "list_of_orders": [{"order": "parallel spins", "energy_meV_per_magnetic_atom": 0}, {"order": "no moments", "energy_meV_per_magnetic_atom": 82}]}, "ground_state": {"method": "r²SCAN", "program": "dft", "energy_above_hull_meV_per_atom": 59}, "notes_on_the_results": {"notes": ["By their coarse meshes of k-points, the list's energies can be several meV off.", "The magnetic order is undecided, since no order with opposed spins was tried. The values are for parallel spins.", "This is the lowest state found from two collinear starts. The list's distances and energies, per Rh, are from rougher runs with fewer k-points, on the structure relaxed from parallel spins. With the two compared states relaxed and with the full k-points, the best other state lies 76 meV per Rh higher. Most of the moment lies outside the spheres of the atoms that count as magnetic, so these energies aren't couplings between those atoms' spins."]}}